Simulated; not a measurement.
{"formula": "BaPd2Sb2", "space_group": "P4/nmm", "property": "phonon-limited electrical resistivity", "method": {"name": "An attempt at harmonic phonons and their coupling to the electrons by linear response in PBEsol, with spin–orbit coupling", "program": "dft", "known_error": "In our tests on 16 heavy metals it gave 0.6 to 1.3 times the measured resistivities, and typically 0.85 times."}, "notes": ["The second relaxation has no spin–orbit coupling.", "It's in PBEsol since we don't run r²SCAN's linear response with spin–orbit coupling."], "structure": {"origin_choice": 2, "cell": {"a": 4.771, "c": 10.791}, "sites": [["Ba", "2c", 0.25, 0.25, 0.2442], ["Pd", "2a", 0.75, 0.25, 0], ["Pd", "2c", 0.25, 0.25, 0.6231], ["Sb", "2b", 0.75, 0.25, 0.5], ["Sb", "2c", 0.25, 0.25, 0.8773]], "relaxed_in": "r²SCAN", "starting_structure": "a calculated one from the Materials Project"}, "values": {"resistivity_300K_microohm_cm": null}, "ground_state": {"method": "r²SCAN", "program": "dft", "energy_above_hull_meV_per_atom": 0, "magnetic_order": "none"}, "notes_on_the_results": {"notes": ["No value is given. In PBEsol it has an imaginary harmonic phonon, of 2.7i meV at Γ. The crystal may distort, or be held by its atoms' own motion, or the functional may be wrong. A mode this small can also come from too few k-points. Over the two modes of that frequency, Pd has 69% of the atoms' mean square displacement and Sb 30%. That displacement is 100% in the plane of a and b. Of the mean square motion between Pd and its nearest neighbours (Sb), 3% is along the bonds and the rest across them. For the linear response, the crystal was first relaxed again in PBEsol, where its volume is 3.5% smaller."]}, "run_times": {"this_property": ["PBEsol single point, 2 runs (10 atoms): 10 s (75 k-points) and 20 s (384 k-points) on 4 vCPUs (AMD EPYC).", "PBEsol relaxation (10 atoms, 192 k-points, 5 steps): 26 s on 4 vCPUs (AMD EPYC).", "PBEsol+SOC DFPT electron–phonon coupling with its ground state, Boltzmann resistivity and Eliashberg equations, stopped early after an imaginary phonon (10 atoms, 64 k-points, 8-point q-mesh): 7.9 min on 60 vCPUs (Intel Xeon).", "Together these used 7.9 vCPU-hours."]}}